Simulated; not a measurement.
{"formula": "Au7Ge", "space_group": "Fm-3m", "property": "Mössbauer parameters", "of": {"nucleus": "197Au"}, "method": {"name": "r²SCAN", "program": "dft", "known_error": "Those of linear gold(I) were 11 to 38% too small, and those of square-planar gold(III) up to 1.9 mm/s off, most of all where the measured one is near zero."}, "notes": ["Spin–orbit coupling is left out, which can move the gradients at and beside Au. In our tests it moved some heavy elements' by next to nothing, and Bi's in Bi₂Se₃ by over half."], "structure": {"cell": {"a": 8.267}, "sites": [["Au", "4a", 0, 0, 0], ["Au", "24d", 0, 0.25, 0.25], ["Ge", "4b", 0.5, 0.5, 0.5]], "relaxed_in": "r²SCAN", "starting_structure": "a calculated one from the Alexandria database"}, "values": {"sites": {"Au1": {"isomer_shift_mm_per_s": null, "quadrupole_splitting_mm_per_s": 0}, "Au2": {"isomer_shift_mm_per_s": null, "quadrupole_splitting_mm_per_s": 1.01, "Vzz_1e21_V_per_m2": 9.37, "asymmetry": 0.35, "Vzz_axis": "along ⟨110⟩ (towards a neighbouring Ge)"}}}, "ground_state": {"method": "r²SCAN", "program": "dft", "energy_above_hull_meV_per_atom": 82, "magnetic_order": "none"}, "notes_on_the_results": {"notes": ["The parameters are for atoms at rest. Velocities are for the γ ray of 77.3 keV. The splitting has the sign of eQVzz, for the ground level's tabulated quadrupole moment Q of +547 mb (Stone, IAEA, INDC(NDS)-0833, 2021). A site's number counts its element's sites in the structure's order.", "At Au1 the isomer shift comes out as −1.30 mm/s.", "At Au2 the isomer shift comes out as −0.48 mm/s.", "By Löwdin's projections in the DFT code, Au1's d orbitals hold 9.78 electrons; Au2's d orbitals hold 9.75 electrons, and dxy + dx²−y² − (dxz + dyz)/2 − dz² is +0.04, with z along the axis of Vzz. These counts move charge from anions to cations, so they compare only between sites with like neighbours, and to about 0.03 electron. A positive imbalance makes Vzz more positive, but uneven p orbitals, which aren't counted, often outweigh it.", "The isomer shift is against a source in Pt, from the density at the nucleus by a straight line that is fitted to the measured shifts of 12 sites. It misses those by nearly a fifth of their range, so the shift isn't given as a value."]}, "run_times": {"this_property": ["r²SCAN single point with electric field gradients (8 atoms, 14×14×14 k-mesh): 16 s on 4 vCPUs (Intel Xeon).", "r²SCAN single point with electric field gradients on a coarser k-mesh as a check (8 atoms, 11×11×11 k-mesh): 34 s on 4 vCPUs (Intel Xeon).", "r²SCAN single point (8 atoms, 9×9×9 k-mesh): 10 s on 4 vCPUs (AMD EPYC).", "Together these used 4.0 vCPU-minutes."]}}